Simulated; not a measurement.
{"formula": "ScZr2SnC", "space_group": "P4/mmm", "property": "orbital make-up of the electronic states", "method": {"name": "r²SCAN, with Löwdin's projections of the states", "program": "our DFT code", "known_error": "In our tests on 61 crystals, our DFT code and VASP agreed within 0.05 eV on a centre and 1 point on a share nine times in ten, but another choice of orbitals often changes a share by 10 to 60% of itself, and typically moves a centre by 0.1 eV, or by 0.3 for an early metal's d and 0.7 for a metal's p."}, "notes": ["Our DFT code projects the states on free atoms' orbitals, made orthogonal by Löwdin's method, and our own script averages over energy, so counts and shares are approximate.", "A shell's centre is the mean energy of the middle 80% of its filled states, over all its element's atoms, and its marks are the means around their 10% and 90% points. Its count includes its share of the bonds, so a formally empty shell has one too.", "Energies are from the Fermi level, and states are counted down to −17 eV. A shell may have gaps between its marks, so its centre is a mean and needn't be a level. Weight in a distant band can pull a mark far out, and the centre too.", "Densities of states are of both spins, and are converged to about 5%, except beside narrow peaks and in dips. Those at the Fermi level are averaged over about 0.1 eV, so beside a steep edge they take in its tail.", "The rest of the states lies in shells that aren't named, such as most elements' outer s, or in no orbital, as between the atoms. Most metals' empty p shells aren't projected on, so their neighbours' counts and shares take in part of that weight.", "The d shell of Sc is wide enough to take in part of the neighbours' states, so its weight in the filled states and at the Fermi level can be too high.", "These states are calculated without spin–orbit coupling, which would split Sn 5p."], "values": {"filled_shells": {"Sc 3d": {"electrons_per_atom": 1.9, "centre_eV": -2.43, "lower_mark_eV": null, "upper_mark_eV": -0.3}, "Zr 4d": {"electrons_per_atom": 3.1, "centre_eV": -2.61, "lower_mark_eV": null, "upper_mark_eV": -0.4}, "Sn 5s": {"electrons_per_atom": 1.3, "centre_eV": -8.47, "lower_mark_eV": -8.9, "upper_mark_eV": -7.4}, "Sn 5p": {"electrons_per_atom": 3.1, "centre_eV": -3.21, "lower_mark_eV": -4.8, "upper_mark_eV": -2.5}, "C 2p": {"electrons_per_atom": 3.3, "centre_eV": -3.56, "lower_mark_eV": -5.0, "upper_mark_eV": -2.3}}, "states_at_the_fermi_level_per_eV_per_atom": 0.62, "mean_states_per_eV_per_atom_in_ranges_from_the_fermi_level": {"−1.5 to 0 eV": 0.38, "−0.3 to 0 eV": 0.51, "0 to 0.3 eV": 0.74, "0 to 1.5 eV": 0.91}, "shares_at_the_fermi_level_percent": {"Zr 4d": 65, "Sc 3d": 21, "Sn 5p": 4, "C 2p": 3, "Sn 5s": 1, "the rest": 6}, "states_at_the_fermi_level_per_eV_per_atom_of_its_element": {"Sc 3d": 0.65, "Zr 4d": 1.0, "Sn 5s": 0.028, "Sn 5p": 0.13, "C 2p": 0.087}}, "structure": {"cell": {"a": 4.561, "c": 4.511}, "sites": [["Sc", "1a", 0, 0, 0], ["Zr", "2e", 0, 0.5, 0.5], ["Sn", "1c", 0.5, 0.5, 0], ["C", "1b", 0, 0, 0.5]], "relaxed_in": "r²SCAN", "starting_structure": "a calculated one from the Alexandria database"}, "ground_state": {"method": "r²SCAN", "program": "our DFT code", "energy_above_hull_meV_per_atom": 116, "magnetic_order": "none"}, "notes_on_the_results": {"notes": ["Part of Sc 3d lies far down, among the s bands, which pull its lower mark down to −6.8 eV, so that isn't given as a value.", "Part of Zr 4d lies far down, among the s bands, which pull its lower mark down to −6.8 eV, so that isn't given as a value.", "Within 1.5 eV of the Fermi level the density of states, per eV and atom and averaged over about 0.1 eV, is highest (1.77) at +0.75 eV. It stays above half of that from +0.43 to +0.93 eV. Within 1.5 eV of the Fermi level it is lowest (0.16) at the lower end of that range."]}, "run_times": {"this_property": ["Our DFT code, r²SCAN single point with density of states (5 atoms, 8×8×8 k-mesh, 15×15×15 k-mesh for the density of states): 45 s on 4 vCPUs (Intel Xeon)."]}}